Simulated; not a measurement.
{"formula": "NiCr5S8", "space_group": "P-1", "property": "magnetic moments under pressure", "method": {"name": "r²SCAN, from cells of slightly less and more volume with the shape and atoms relaxed, at 0 K", "program": "dft", "known_error": "In our tests of r²SCAN on three strongly magnetic metals, the net moment's fall with pressure was within 12% of the measured one in two of them, but three times too small in YFe₂, and in 29 crystals whose d ln m/d ln V was 1 or more, another meta-GGA found no magnetic order in half, and typically differed by a factor of two in the rest."}, "notes": ["r²SCAN can give V, Cr or Mn moments that are too large, or that the real metal lacks, and may then make it far too soft. In one test, on ten metals in which a third or more of the atoms were of those elements and had at least 1 μB, three bulk moduli were 24 to 43% below the measured ones, and the rest within 18%.", "The remaining notes are on the crystal's structure and ground state.", "Without a U, r²SCAN can turn an insulating sulfide or selenide with moments into a metal, as r²SCAN did GaV₄S₈ in our tests, though most such metals had no gap in HSE06 either.", "r²SCAN can give a metal moments that are too large, or that the real one lacks, and can choose the wrong order.", "r²SCAN's large moments on Cr made several metals' volumes over 5% too large in our tests."], "caution": "The crystal's structure or ground state is in some doubt; see the notes after the results.", "values": {"log_moment_slope_with_log_volume": 0.48, "hydrostatic_bulk_modulus_GPa": 83.2}, "structure": {"cell": {"a": 6.543, "b": 6.64, "c": 6.909, "alpha": 104.99, "beta": 105.44, "gamma": 116.29}, "sites": [["Ni", "1a", 0, 0, 0], ["Cr", "1b", 0, 0, 0.5], ["Cr", "2i", 0.2461, 0.7236, 0.9949], ["Cr", "2i", 0.2527, 0.7203, 0.4908], ["S", "2i", 0.1976, 0.4466, 0.16], ["S", "2i", 0.1963, 0.4496, 0.6632], ["S", "2i", 0.2901, 0.022, 0.8264], ["S", "2i", 0.2871, 0.0242, 0.3289]], "relaxed_in": "r²SCAN", "starting_structure": "a calculated one from the Materials Project"}, "ground_state": {"method": "r²SCAN", "program": "dft", "energy_above_hull_meV_per_atom": 13, "magnetic_order": "ferrimagnetic", "kind_of_order_is_decided_in_this_method": false}, "notes_on_the_results": {"notes": ["With 2% less and more volume (steps of 0.02 in ln V), and the shape and atoms relaxed, in the same magnetic order, the pressure changes by +1.74 and −1.59 GPa, which is a bulk modulus of 83.2 GPa. Each 1% of volume changes a by 0.42%, b by 0.34% and c by 0.28%, and the angles too.", "The integral of the spin density's size, which is 1.32 μB per atom, changes by −0.97% when squeezed and by +0.96% when stretched, so d ln m/d ln V is 0.48. The net moment doesn't change.", "The remaining notes are on the crystal's structure and ground state.", "The magnetic order is undecided, since the lowest states are too close to rank with confidence."]}, "run_times": {"this_property": ["r²SCAN relaxation in a fixed cell, 9 runs (14 atoms, 392 k-points, spin-polarised): from 64 s (2 steps) to 2.4 min (4 steps) on 16 vCPUs (AMD EPYC), summing to 14 min."]}}